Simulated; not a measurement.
{"formula": "Mn2V3O8", "space_group": "C2/m", "property": "band gap", "method": {"name": "HSE06, without phonons or spin–orbit coupling", "program": "dft", "known_error": "In our tests on 44 magnetic insulators of 3d metals, HSE06 missed the measured gap, mostly an edge of absorption, by 0.7 eV on average, and was usually too wide."}, "notes": ["Whether the gap is direct is judged in the zone of the magnetic cell, which is twice as large as the crystal's primitive cell and folds its bands.", "HSE06 can hold up moments and open a false gap in a compound that is really a metal, as many with one d electron or a mixed valence are.", "The remaining notes are on the crystal's structure and ground state.", "r²SCAN+U can choose the wrong magnetic order, or give one to a crystal that really has none."], "structure": {"cell": {"a": 10.594, "b": 5.975, "c": 4.832, "beta": 111.08}, "sites": [["Mn", "4i", 0.2763, 0, 0.8408], ["V", "2a", 0, 0, 0], ["V", "4h", 0, 0.2732, 0.5], ["O", "4i", 0.1025, 0, 0.3977], ["O", "4i", 0.3945, 0, 0.5764], ["O", "8j", 0.1128, 0.2244, 0.8907]], "relaxed_in": "r²SCAN+U (U = 1.7 eV on Mn and 1 eV on V)", "starting_structure": "a calculated one from the Alexandria database"}, "values": {"band_gap_eV": 2.2, "gap_type": "indirect", "least_direct_gap_eV": 2.3, "sizes_of_the_largest_moments_within_atomic_spheres_μB": {"Mn": 4.17, "V": 0.81}}, "ground_state": {"method": "r²SCAN+U", "program": "dft", "energy_above_hull_meV_per_atom": 27, "band_gap_eV": 0.96, "magnetic_order": "antiferromagnetic"}, "run_times": {"this_property": ["HSE06 single point with band energies (26 atoms, 30 k-points, bands at 8 k-points, spin-polarised): 95 s on 16 vCPUs (AMD EPYC)."]}}